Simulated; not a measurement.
{"formula": "Mg3Cu2Ga", "space_group": "Fd-3m", "property": "relaxed structure and formation energy", "method": {"name": "r²SCAN", "program": "dft", "known_error": "On alloys and other crystals with few anions or none in our tests, it missed measured formation enthalpies by 0.05 eV per atom and volumes by 1.5% on average. Its competing phases and elements may have used any of our builds. Put on one zero, their energies agreed within 0.13 meV per atom in nine of ten, but about one magnetic run in fifty ended in another state."}, "notes": ["A learned potential took the relaxation's first steps, and DFT finished it. No distortion of lower symmetry was looked for, except any that an order of spins or orbitals brings, so the crystal may be unstable against one.", "The hull is built from a list of measured and predicted phases of these elements, in the same method. Most of those were relaxed by a learned potential and then loosely by DFT, which in a few left the potential's cell as it was.", "In our tests the cohesive energies of 22 transition metals missed by 0.4 eV per atom on average, and a compound carries its elements' errors in proportion.", "The states at the Fermi level are averaged over about 0.1 eV.", "The formation energy is relative to hcp Mg, fcc Cu and α-Ga.", "Our list of phases has no other structure of this formula, so none was compared."], "values": {"formation_energy_eV_per_atom": -0.192, "energy_above_hull_meV_per_atom": 0, "cohesive_energy_eV_per_atom": 2.82, "band_gap_eV": 0.0, "states_at_fermi_level_per_eV_per_atom": 0.22, "unenhanced_sommerfeld_coefficient_mJ_per_K2_per_mol_of_atoms": 0.53, "density_g_per_cm3": 4.54, "volume_Å3_per_atom": 16.43, "magnetic_order": "none", "dimensions_of_bonding": 3, "is_polar": false, "nearest_neighbours_Å": {"Cu–Ga": 2.51, "Mg–Cu": 2.79}, "neighbours": {"Mg": "4 Cu (2 at 2.79 and 2 at 2.90 Å), 2 Ga at 2.92 Å and 8 Mg (4 at 3.04 and 4 at 3.25 Å)", "Cu": "3 Ga at 2.51 Å, 3 Cu at 2.70 Å and 6 Mg (3 at 2.79 and 3 at 2.90 Å) [icosahedron]", "Ga": "6 Cu at 2.51 Å and 6 Mg at 2.92 Å [icosahedron]"}, "lowest_mixture_of_other_formulas": [{"formula": "Mg2Cu3Ga", "space_group": "P6_3/mmc", "share_of_atoms": 0.667, "formation_energy_eV_per_atom": -0.238, "structure_is_from": "Alexandria"}, {"formula": "Mg5Ga2", "space_group": "Ibam", "share_of_atoms": 0.194, "formation_energy_eV_per_atom": -0.142, "structure_is_from": "the Materials Project"}, {"formula": "Mg", "share_of_atoms": 0.139}], "energy_above_that_mixture_meV_per_atom": -6}, "structure": {"origin_choice": 2, "cell": {"a": 11.64}, "sites": [["Mg", "48f", 0.4276, 0.125, 0.125], ["Cu", "32e", 0.207, 0.207, 0.207], ["Ga", "16c", 0, 0, 0]], "relaxed_in": "r²SCAN", "before_relaxation": {"source": "a guess, made by putting other elements into another crystal's structure, and relaxing or resizing it with learned potentials", "space_group": "Fd-3m", "origin_choice": 2, "cell": {"a": 11.643}, "sites": [["Mg", "48f", 0.429, 0.125, 0.125], ["Cu", "32e", 0.2065, 0.2065, 0.2065], ["Ga", "16c", 0, 0, 0]]}}, "notes_on_the_results": {"notes": ["The relaxed crystal is itself among the listed phases, one built by analogy with a form of Mg₃Ni₂Ga.", "No lower state came from starting with parallel spins."]}, "run_times": {"relaxation_and_ground_state": ["The learned potential PET-MAD, first guess at the structure, which DFT may not use (24 atoms): 9 s on 4 vCPUs (AMD EPYC).", "r²SCAN single point, 3 runs (24 atoms): from 20 s (3×3×3 k-mesh, spin-polarised) to 40 s (6×6×6 k-mesh) on 4 vCPUs (Intel Xeon), summing to 84 s.", "r²SCAN single point, 2 runs (24 atoms, 5×5×5 k-mesh, spin-polarised, light settings): 6 to 14 s each on 16 vCPUs.", "r²SCAN relaxation (24 atoms, 5×5×5 k-mesh, 4 steps): 15 s on 16 vCPUs (Intel Xeon).", "r²SCAN single point with band energies (24 atoms, 5×5×5 k-mesh, bands at 29 k-points): 8 s on 16 vCPUs (AMD EPYC).", "Together these used 18 vCPU-minutes."]}}